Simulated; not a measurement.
{"formula": "LaCoAl", "space_group": "Pnma", "property": "Bader charges", "method": {"name": "r²SCAN, with Bader's analysis of the density", "program": "our DFT code", "known_error": "In our tests on over 100 crystals, our DFT code's and VASP's mean charges of an element differed by 0.01 e in the median, and by about 0.3 e at most, in perchlorates, where our DFT code's match a calculation with all the electrons."}, "notes": ["A Bader charge is not an oxidation state: in a salt it's usually smaller, and in an alloy it also counts how the atoms share the space.", "Our own script averages the atoms' charges, and gives any maximum of the density on a bond between two like atoms of a non-metal or metalloid to those atoms.", "Electrons between the atoms, as in an electride, count as an atom's unless the density has a maximum there.", "The remaining notes are on the crystal's structure and ground state.", "r²SCAN puts the magnetic metals Cr, Fe and Co too low in energy beside many of their compounds, so one that has been made can seem unstable, most of all where that element is among its competing phases."], "caution": "The crystal's structure or ground state is in some doubt; see the notes after the results.", "structure": {"cell": {"a": 6.877, "b": 4.185, "c": 8.06}, "sites": [["La", "4c", 0.0423, 0.25, 0.1747], ["Co", "4c", 0.2721, 0.25, 0.8758], ["Al", "4c", 0.123, 0.25, 0.5546]], "relaxed_in": "r²SCAN", "starting_structure": "a calculated one from the Alexandria database"}, "values": {"mean_charges_e": {"La": 1.11, "Co": -1.72, "Al": 0.61}, "mean_basin_volumes_Å3": {"La": 21.9, "Co": 22.0, "Al": 14.1}}, "ground_state": {"method": "r²SCAN", "program": "our DFT code", "energy_above_hull_meV_per_atom": 140, "magnetic_order": "antiferromagnetic", "kind_of_order_is_decided_in_this_method": false}, "notes_on_the_results": {"notes": ["The remaining notes are on the crystal's structure and ground state.", "Another structure of this formula, one built by analogy with a form of CeCoAl, in space group C2/m, lies 87 meV per atom below the crystal.", "The magnetic order is undecided, since the lowest states are too close to rank with confidence. Only some starts reach its moments, and DFT often gives such a metal moments that the real one lacks, so this one's may not be real."]}, "run_times": {"this_property": ["Our DFT code, r²SCAN single point with Bader charges (24 atoms, 192 k-points, spin-polarised): 95 s on 16 vCPUs (Intel Xeon)."]}}